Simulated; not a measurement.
{"formula": "LaYO3", "space_group": "Imma", "property": "electronic permittivity and Born charges", "method": {"name": "HSE06 perturbation theory, with the ions held, on the structure from r²SCAN", "program": "dft", "known_error": "In our tests of HSE06 on 19 crystals without moments, the electronic permittivity was typically 2% from the measured one, and at worst 35% too low."}, "notes": ["The indices and the reflectance, at normal incidence, hold well below the gap and above the vibrations, and the polarisability is by Clausius and Mossotti's relation. A single permittivity is a mean over directions, and the single index and the reflectance follow from the mean electronic permittivity. The principal indices are listed lowest first, and the birefringence is their spread.", "Tensors have x along a and y in the plane of a and b, and a Born tensor is that of the atom at its site's listed position, with a row for each direction of the field. An element's sites are numbered in the structure's order.", "The remaining notes are on the crystal's structure and ground state.", "The gap in r²SCAN is typically 20 to 30% too narrow, by our tests."], "caution": "Some of these results are doubtful; see the notes after them.", "structure": {"cell": {"a": 6.009, "b": 8.673, "c": 5.939}, "sites": [["La", "4e", 0, 0.25, 0.47], ["Y", "4a", 0, 0, 0], ["O", "4e", 0, 0.25, 0.8606], ["O", "8g", 0.25, 0.0808, 0.25]], "relaxed_in": "r²SCAN", "starting_structure": "a calculated one from the Alexandria database"}, "values": {"electronic_permittivity": 4.0, "refractive_index": 2.0, "principal_refractive_indices": [1.96, 1.992, 2.045], "birefringence": 0.085, "reflectance_below_the_gap": 0.111, "electronic_polarisability_Å3_per_formula_unit": 9.23, "electronic_permittivity_tensor": [[3.97, 0, 0], [0, 3.84, 0], [0, 0, 4.18]], "born_charges_e": [{"site": "La", "mean": 4.04, "tensor": [[4.04, 0, 0], [0, 3.35, 0], [0, 0, 4.74]]}, {"site": "Y", "mean": 3.8, "tensor": [[3.58, 0, 0], [0, 3.99, 0.42], [0, 0.12, 3.83]]}, {"site": "O1", "mean": -2.61, "tensor": [[-1.85, 0, 0], [0, -2.8, 0], [0, 0, -3.19]]}, {"site": "O2", "mean": -2.61, "tensor": [[-2.88, 0, -0.18], [0, -2.27, 0], [-0.22, 0, -2.69]]}]}, "ground_state": {"method": "r²SCAN", "program": "dft", "energy_above_hull_meV_per_atom": 53, "magnetic_order": "none"}, "notes_on_the_results": {"notes": ["Those differ slightly, which adds to the error of any difference between the runs, and can by itself fail a check.", "The field's first k-mesh was too coarse, so HSE06's response is from a finer one.", "The structure's stability wasn't tested in HSE06. In r²SCAN a vibration at Γ is imaginary, at 59i cm⁻¹.", "The remaining notes are on the crystal's structure and ground state.", "Another structure of this formula, one from the Materials Project in space group Pnma, lies 37 meV per atom below the crystal."]}, "run_times": {"this_property": ["HSE06 single point (10 atoms, 16 k-points): 6 s on 16 vCPUs (Intel Xeon).", "HSE06 DFPT permittivity and Born charges with their ground state (10 atoms, 16 k-points): 2.9 min on 16 vCPUs (Intel Xeon).", "HSE06 DFPT permittivity and Born charges with their ground state (10 atoms, 4×4×4 k-mesh, further k-points of its own for the field's response): 25 s on 16 vCPUs (AMD EPYC).", "Together these used 55 vCPU-minutes."]}}